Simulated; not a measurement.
{"formula": "Zr2NiP2", "space_group": "P6_3/mmc", "property": "surface energy and work function", "of": {"face": "(0 0 0 1)", "terminations": ["NiP, with Zr at 1.84 Å beneath it as cut", "Zr, with P at 1.45 Å beneath it as cut"]}, "method": {"name": "r²SCAN on a slab", "program": "dft", "known_error": "In our r²SCAN tests, work functions were 0.2 eV too low on average and up to 0.7 (37 faces of 16 crystals), and five elements' mean surface energies within 21% of measurement; compounds' are untested."}, "notes": ["The slab has no spin, so any moment that Ni would take up at the face is left out.", "The surface stress is rough: in our test on one face of a metal, it went from 0.8 to 1.9 N/m with the mesh and the thickness.", "The cut breaks 24.6 Zr–Ni (2.84 Å), 24.6 Zr–P (2.84 Å) and 8.2 Zr–Zr (3.68 Å) bonds per nm², for the two new faces together.", "The slab's two sides differ, so its energy and stress are their means, and any pair of numbers is in the order of the terminations.", "The slab is bare and stoichiometric. A learned potential (PET-OMat) chose its cut and starting positions, from which r²SCAN relaxed it, with its middle held. A reconstruction may have been missed, and no other thickness was tried."], "values": {"mean_surface_energy_J_per_m2": 2.41, "work_function_eV": [5.03, 4.03], "mean_tensile_surface_stress_averaged_over_directions_N_per_m": 1.0, "outer_atoms_move_out_from_slab_middle_A": [{"Ni": 0.06, "P": -0.08}, {"Zr": -0.13}]}, "structure": {"cell": {"a": 3.753, "c": 13.162}, "sites": [["Zr", "4f", "1/3", "2/3", 0.6102], ["Ni", "2b", 0, 0, 0.25], ["P", "2a", 0, 0, 0], ["P", "2c", "1/3", "2/3", 0.25]], "relaxed_in": "r²SCAN", "starting_structure": "a calculated one from the Materials Project", "slab": {"atoms": 10, "thickness_A": 13.2, "surface_cell": {"a": 3.75, "b": 3.75, "gamma": 120.0}}}, "ground_state": {"method": "r²SCAN", "program": "dft", "energy_above_hull_meV_per_atom": 0, "magnetic_order": "none"}, "run_times": {"this_property": ["The learned potential PET-OMat, first guess at the structure, which DFT may not use (10 atoms): 9 s on 4 vCPUs (AMD EPYC).", "The learned potential PET-OMat, screening and relaxations of candidate slabs, 3 runs (at most 112 atoms): from 32 s (1 face) to 5.4 min (14 faces) on 16 vCPUs (AMD EPYC), summing to 7.6 min.", "r²SCAN relaxation in a fixed cell, 3 runs (cell with vacuum): from 11 s (10 atoms, 100 k-points, 5 steps) to 74 s (50 atoms, 20 k-points, 7 steps) on 16 vCPUs (AMD EPYC), summing to 2.3 min.", "r²SCAN single point, 3 runs: from 47 s (10 atoms, 1,305 k-points) to 59 s (50 atoms, 45 k-points, cell with vacuum) on 16 vCPUs (AMD EPYC), summing to 2.6 min.", "r²SCAN single point, 3 runs (10 atoms): from 23 s (1,125 k-points) to 97 s (1,500 k-points) on 4 vCPUs (AMD EPYC), summing to 2.5 min.", "Together these used 3.5 vCPU-hours.", "These runs were for 3 cuts of its faces together."]}}